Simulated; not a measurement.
{"formula": "Tl4Y3UTe8", "space_group": "R-3m", "property": "band gap", "method": {"name": "HSE06, without phonons or spin–orbit coupling", "program": "dft", "known_error": "We have no test on such magnets, and in our tests on four magnetic dioxides of actinides HSE06 missed the measured gap by 0.3 eV on average."}, "notes": ["Spin–orbit coupling, which is left out, splits a partly filled f shell, and may change this gap markedly.", "The remaining notes are on the crystal's structure and ground state.", "A partly filled 5f shell has several states in r²SCAN, and a calculation can end in one that is up to 0.1 eV per atom above the lowest, with another gap and another ranking of the magnetic orders.", "The ground state's moments on uranium are the spins alone, without the orbital moments that spin–orbit coupling brings. The real moments on uranium, and their order, may be quite different, or they may vanish.", "r²SCAN+rVV10 can choose the wrong magnetic order, or give one to a crystal that really has none."], "caution": "The crystal's structure or ground state is in some doubt; see the notes after the results.", "values": {"band_gap_eV": 1.09, "gap_type": null, "least_direct_gap_eV": null, "band_gap_with_spin_orbit_eV": null}, "structure": {"cell": {"a": 8.883, "c": 24.3}, "sites": [["Tl", "3a", 0, 0, 0], ["Tl", "9e", 0.5, 0, 0], ["Y", "9d", 0.5, 0, 0.5], ["U", "3b", 0, 0, 0.5], ["Te", "6c", 0, 0, 0.2383], ["Te", "18h", 0.1636, 0.8364, 0.0939]], "relaxed_in": "r²SCAN+rVV10", "starting_structure": "a calculated one from the Alexandria database"}, "ground_state": {"method": "r²SCAN+rVV10", "program": "dft", "energy_above_hull_meV_per_atom": 3, "band_gap_eV": 0.62, "band_gap_with_spin_orbit_eV": 0.43, "magnetic_order": "antiferromagnetic"}, "notes_on_the_results": {"notes": ["Whether the gap is direct is left open, since the calculated cell, of 32 atoms, is nearly 8 copies of a smaller one, whose bands it folds together.", "HSE06 with spin–orbit coupling isn't set up here for magnets. The change that the coupling makes in r²SCAN+rVV10 would leave a gap of 0.90 eV, but what it does to this partly filled shell there needn't hold in HSE06.", "The remaining notes are on the crystal's structure and ground state.", "The ground state's band edges weren't searched for again with spin–orbit coupling, so its gap with that may be too wide."]}, "run_times": {"this_property": ["HSE06 single point with band energies, 2 runs (32 atoms, 4 k-points, bands at 2 k-points, spin-polarised): 4.7 to 7.5 min each on 32 vCPUs (AMD EPYC).", "PBEsol+U single point, 2 runs (32 atoms, 4 k-points, spin-polarised): 34 to 57 s each on 4 vCPUs (AMD EPYC).", "PBEsol+U single point, 4 runs (32 atoms, 4 k-points, spin-polarised): 3.1 to 6.8 min each on 16 vCPUs (AMD EPYC), summing to 19 min.", "PBEsol+U search for the lowest filling of the orbitals (32 atoms, 4 k-points, spin-polarised, light settings): 45 s on 4 vCPUs (AMD EPYC).", "PBEsol+U single point, with its SCF unconverged, 8 runs (32 atoms, 4 k-points, spin-polarised): 4.6 to 8.9 min each on 4 vCPUs (AMD EPYC), summing to 51 min.", "Together these used 15 vCPU-hours."]}}